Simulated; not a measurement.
{"formula": "La2YSe3", "space_group": "Fddd", "property": "band gap", "method": {"name": "HSE06, without phonons or spin–orbit coupling", "program": "dft", "known_error": "In our tests HSE06 closed several narrow gaps, of up to 0.3 eV, and an optical one of 0.75 eV. A zero can also be false where the real crystal has a lower symmetry."}, "notes": ["The calculation keeps the crystal's symmetry, so it could miss a gap that needs orbitals or charges to order, or atoms to pair."], "structure": {"origin_choice": 2, "cell": {"a": 8.446, "b": 11.936, "c": 25.278}, "sites": [["La", "16g", 0.125, 0.125, 0.0445], ["La", "16g", 0.125, 0.125, 0.3733], ["Y", "16g", 0.125, 0.125, 0.542], ["Se", "16e", 0.3922, 0.125, 0.125], ["Se", "32h", 0.1176, 0.3681, 0.7114]], "relaxed_in": "r²SCAN+rVV10", "starting_structure": "a calculated one from the Alexandria database"}, "values": {"band_gap_eV": 0.0}, "ground_state": {"method": "r²SCAN+rVV10", "program": "dft", "energy_above_hull_meV_per_atom": 6, "band_gap_eV": 0.0, "magnetic_order": "none"}, "run_times": {"this_property": ["HSE06 single point with band energies (24 atoms, 32 k-points, bands at 10 k-points): 45 s on 32 vCPUs (AMD EPYC)."]}}